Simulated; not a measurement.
{"formula": "LaMgPtGe2", "space_group": "I-4m2", "property": "surface energy and work function", "of": {"face": "(0 0 1)", "termination": "half a plane of La, with Ge at 1.25 Å beneath it as cut"}, "method": {"name": "r²SCAN on a slab", "program": "dft", "known_error": "In our r²SCAN tests, work functions were 0.2 eV too low on average and up to 0.7 (37 faces of 16 crystals), and five elements' mean surface energies within 21% of measurement; compounds' are untested."}, "notes": ["The surface stress is rough: in our test on one face of a metal, it went from 0.8 to 1.9 N/m with the mesh and the thickness.", "The cut leaves half of one plane on each side, and a face that ends in a whole plane can have very different values.", "The cut breaks 22.1 La–Ge (3.26 Å), 11.1 La–Mg (3.49 Å), 11.1 La–Pt (3.49 Å) and 5.5 Ge–Ge (2.50 Å) bonds per nm², for the two new faces together.", "The slab is bare and stoichiometric. A learned potential (PET-OMat) chose its cut and starting positions, from which r²SCAN relaxed it. A reconstruction may have been missed, and no other thickness was tried.", "The values leave out spin–orbit coupling."], "values": {"surface_energy_J_per_m2": 1.35, "work_function_eV": 2.52, "tensile_surface_stress_averaged_over_directions_N_per_m": 0.9, "outer_atoms_move_out_from_slab_middle_A": {"La": -0.38}}, "structure": {"cell": {"a": 4.254, "c": 11.072}, "sites": [["La", "2a", 0, 0, 0], ["Mg", "2c", 0, 0.5, 0.25], ["Pt", "2d", 0, 0.5, 0.75], ["Ge", "4e", 0, 0, 0.387]], "relaxed_in": "r²SCAN", "starting_structure": "a guess, made by putting other elements into another crystal's structure, and relaxing or resizing it with learned potentials", "slab": {"atoms": 30, "thickness_A": 16.6, "surface_cell": {"a": 6.02, "b": 6.02, "gamma": 90.0}}}, "ground_state": {"method": "r²SCAN", "program": "dft", "energy_above_hull_meV_per_atom": 0, "magnetic_order": "none"}, "notes_on_the_results": {"notes": ["Another cut of this face gives 1.1 J/m², as the mean of its two sides."]}, "run_times": {"this_property": ["The learned potential PET-OMat, first guess at the structure, which DFT may not use (5 atoms): 10 s on 4 vCPUs (AMD EPYC).", "The learned potential PET-OMat, screening and relaxations of candidate slabs, 3 runs (at most 112 atoms): from 20 s (1 face) to 2.1 min (12 faces) on 16 vCPUs, summing to 3.1 min.", "r²SCAN relaxation in a fixed cell, 6 runs (cell with vacuum): from 57 s (30 atoms, 36 k-points, 5 steps) to 4.7 min (60 atoms, 25 k-points, 6 steps) on 16 vCPUs (Intel Xeon), summing to 14 min.", "r²SCAN single point, 9 runs: from 25 s (10 atoms, 1,071 k-points) to 6.3 min (60 atoms, 49 k-points, cell with vacuum) on 16 vCPUs, summing to 19 min.", "r²SCAN single point, 2 runs (5 atoms): 3.3 min (2,873 k-points) and 4.7 min (2,184 k-points) on 4 vCPUs (Intel Xeon).", "Together these used 10 vCPU-hours.", "These runs were for 6 cuts of its faces together."]}}